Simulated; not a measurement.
{"material": "amorphous SiO₂/largely crystalline HfO₂ with an oxide layer of 50% Bi and 50% Zr", "family": "dipole layers between amorphous silica and largely crystalline hafnia", "design": {"dopant": "Bi", "codopant": "Zr", "share": 50}, "added_cations_1e14_per_cm2": {"Bi": 3.63, "Zr": 3.63}, "method": "Learned potentials made this structure. NEP89 quenched the two films, and PET-MAD relaxed them, and then, with every mass set to 25 u, melted the middle of the stack at 5000 K, held it at 3200 K for 4.5 ps, cooled it to 1400 K in 9 ps and then to 100 K, and relaxed it. r²SCAN at 500 eV (PAW, Γ point, dipole correction) then relaxed it for up to 12 steps, towards 0.12 eV/Å. Atoms tagged 0 stayed where the potentials put them, and those tagged 2 moved as one body. The undoped stacks' and crystalline oxides' values were calculated beforehand in the DFT code, with the same PAW files. A threshold shift is the vacuum step of a blank, which is the same stack with a layer of HfO₂, less this stack's.", "check_against_measurements": "This method missed its check: for six elements, differences between mean shifts were 0.32 V off, where 0.25 was allowed and predicting no change gives 0.44. That supports a large change's direction, and not its size. The other quantities are unchecked. No measured shift was compared for Bi. No measured shift was compared for Zr.", "limits": "There is no silicon channel, gate metal or fixed charge, and the layer was put at the interface by hand. The potentials have no explicit long-range electrostatics. PET-MAD's energies favour large dipoles more than r²SCAN's do, so it probably exaggerates differences between layers. The slab's free faces can set its gap. The melt's height is fixed by an assumed volume for each oxide, which the added thickness mostly repeats.", "note": "This is one small glass. Its step scatters from glass to glass by 0.6 to 1.2 V, depending on the layer, so only the mean of many is a prediction. A state's shares are as the DFT code divides it among the atoms, and another division would give other shares.", "zero_of_the_shifts": "The blank only adds HfO₂ to HfO₂, which should shift nothing, yet its vacuum step lies 0.26 ± 0.05 V from that of the stack with no layer, for an unknown cause. So the zero of these shifts is unsure by about that much, and those from the blank were mostly more negative than the measured ones.", "threshold_shift_of_all_cells_V": {"mean": -0.333, "standard_error": 0.068, "cells": 127, "mean_from_the_stack_with_no_layer": -0.069}, "r2SCAN": {"vacuum_step_hafnia_less_silica_eV": -1.188, "slab_gap_eV": 3.519, "highest_filled_state_shares": {"O": 0.96, "Si": 0.0, "Hf": 0.04, "Bi": 0.0, "Zr": 0.0}, "lowest_empty_state_shares": {"O": 0.43, "Si": 0.01, "Hf": 0.1, "Bi": 0.44, "Zr": 0.02}, "threshold_shift_V": -0.492, "largest_force_left_eV_per_angstrom": 0.054, "dopants": {"Bi": {"effective_coordination_number": 3.26, "oxygen_bond_angstrom": 2.133, "share_of_its_oxygens_on_Si": 0.25, "share_of_its_oxygens_on_Hf": 0.75}, "Zr": {"effective_coordination_number": 4.89, "oxygen_bond_angstrom": 2.067, "share_of_its_oxygens_on_Si": 0.31, "share_of_its_oxygens_on_Hf": 0.56}}, "Si_O_Si_bridges": 43, "oxygens_on_one_Si": 10, "O_O_bonds": 0}, "structure_from_the_learned_potentials": {"cell_angstrom": [10.5, 10.5, 30.0], "elements": "O O Si O O Si O Si Si O O O Si O O O O O O O O O O Si O O O O O Si Si O Si Si O O O O Si O O O O Si Si O Si Si Si O O Si Si O Si O O O Si O O O Si O Si O O Si O O O Si O O Hf O O O Hf O Hf O O O O O O Hf O O Hf O O O O O Hf O Hf O Hf O Hf O Hf Hf O Hf Hf Hf O Hf O O Hf O O Hf O Hf O Hf O O O O O O O O Hf Hf O Hf O O O O Hf O Hf O O O O O O Bi O O O O O Zr O O Bi Bi Zr Zr O Bi Zr O O O", "tags": "1011100100000111101111000110011001011110001000101000001011010010000110101212212112111221121111211222112222122221212121221122122111121112222112121111111111111111111111", "positions_angstrom": [[6.625, 6.991, 11.436], [4.267, 9.809, 8.998], [2.344, 1.427, 11.984], [5.919, 6.166, 15.834], [0.747, 1.822, 12.165], [1.011, 0.326, 6.951], [6.202, 9.382, 7.078], [10.209, 3.093, 12.316], [4.406, 6.244, 7.42], [1.91, 1.123, 5.85], [3.037, 5.492, 7.81], [6.726, 3.792, 5.39], [10.164, 8.204, 6.838], [1.138, 6.469, 10.158], [2.098, 4.307, 14.199], [2.815, 0.088, 12.837], [8.69, 2.852, 11.824], [7.624, 4.59, 7.808], [2.756, 9.056, 10.795], [7.15, 0.242, 13.448], [0.111, 6.066, 14.727], [2.609, 1.083, 10.403], [8.337, 10.475, 8.068], [10.288, 6.881, 9.38], [7.386, 8.302, 9.117], [1.888, 3.98, 9.546], [7.738, 9.334, 11.439], [5.408, 3.419, 7.672], [9.9, 5.67, 8.374], [3.691, 9.305, 12.154], [6.633, 10.495, 11.93], [10.489, 1.35, 7.656], [3.357, 1.663, 6.376], [1.542, 5.016, 10.734], [8.288, 2.269, 6.737], [0.285, 4.376, 11.524], [2.78, 5.178, 11.751], [0.612, 3.994, 16.274], [7.695, 7.886, 10.633], [9.252, 4.658, 5.886], [2.946, 2.609, 7.657], [0.332, 9.541, 6.225], [5.125, 9.986, 11.739], [2.288, 4.052, 7.986], [7.985, 3.82, 6.418], [8.599, 2.178, 9.372], [7.657, 2.575, 10.609], [4.647, 9.438, 7.457], [2.799, 10.18, 9.577], [0.233, 6.815, 6.203], [1.908, 10.267, 8.175], [6.268, 4.406, 8.661], [8.918, 1.454, 7.975], [4.84, 5.424, 6.054], [0.569, 4.536, 14.715], [10.433, 8.205, 8.452], [2.744, 2.771, 18.709], [6.65, 3.785, 10.117], [7.622, 9.087, 7.732], [9.166, 7.178, 10.541], [4.16, 0.255, 6.604], [5.475, 5.844, 8.628], [9.716, 4.548, 19.736], [4.175, 7.852, 7.21], [10.364, 5.351, 6.842], [8.543, 8.26, 6.679], [1.026, 4.237, 6.985], [3.226, 4.257, 13.019], [4.59, 4.841, 13.605], [4.233, 2.712, 5.46], [6.732, 1.329, 11.026], [5.255, 3.833, 6.075], [5.298, 2.73, 19.042], [6.649, 0.797, 24.549], [1.381, 2.505, 20.447], [6.652, 4.296, 24.559], [1.398, 0.795, 24.55], [0.288, 7.979, 20.981], [2.693, 9.537, 24.181], [5.469, 5.821, 18.959], [6.796, 6.188, 20.48], [9.419, 2.544, 22.79], [5.7, 9.64, 16.094], [3.479, 0.621, 17.185], [5.437, 0.786, 20.911], [9.09, 7.796, 24.602], [6.697, 6.043, 22.598], [6.96, 2.055, 20.113], [8.142, 4.606, 20.015], [6.694, 9.546, 22.592], [9.47, 9.489, 20.248], [0.197, 0.714, 20.945], [7.944, 0.357, 20.629], [5.43, 7.714, 20.917], [6.698, 2.553, 22.596], [10.45, 5.863, 19.169], [1.568, 6.065, 20.46], [1.446, 6.041, 22.598], [2.696, 2.54, 24.184], [6.65, 7.798, 24.551], [6.408, 9.43, 20.152], [5.551, 4.456, 21.023], [7.945, 9.543, 24.176], [4.166, 9.539, 22.79], [0.032, 0.794, 23.076], [7.946, 2.542, 24.18], [4.075, 8.061, 13.102], [7.946, 6.043, 24.183], [2.694, 6.038, 24.185], [0.031, 7.793, 23.077], [3.839, 7.79, 24.608], [4.157, 1.002, 19.073], [3.844, 4.289, 24.61], [0.137, 4.306, 21.065], [5.28, 7.791, 23.08], [8.658, 7.054, 16.915], [4.168, 6.041, 22.797], [10.06, 10.193, 17.096], [1.397, 7.79, 24.553], [0.034, 4.294, 23.08], [6.132, 0.405, 18.614], [1.99, 9.513, 20.513], [9.09, 0.791, 24.601], [9.417, 9.545, 22.784], [6.106, 2.36, 15.86], [3.838, 0.785, 24.603], [1.448, 2.55, 22.596], [8.181, 9.519, 15.988], [8.308, 4.25, 16.3], [2.703, 0.977, 20.534], [6.922, 7.828, 16.505], [5.285, 4.293, 23.084], [2.778, 7.648, 20.514], [4.18, 4.325, 19.547], [0.429, 8.885, 15.961], [4.17, 2.543, 22.796], [1.444, 9.541, 22.594], [9.093, 4.292, 24.604], [5.279, 0.791, 23.078], [7.967, 8.007, 20.471], [4.175, 7.508, 18.876], [1.401, 4.293, 24.558], [8.697, 9.738, 18.45], [9.418, 6.043, 22.794], [8.912, 1.244, 16.116], [2.891, 5.804, 18.861], [3.458, 7.947, 17.106], [0.217, 6.875, 16.707], [10.128, 3.493, 13.887], [0.7, 1.418, 17.121], [10.318, 3.189, 19.021], [3.23, 2.691, 12.508], [2.6, 4.21, 20.821], [6.928, 0.783, 16.699], [3.93, 9.513, 19.496], [0.723, 9.579, 18.943], [8.591, 9.266, 13.921], [2.404, 2.472, 16.61], [5.868, 6.549, 13.245], [9.438, 2.878, 17.098], [7.921, 2.192, 18.347], [3.65, 9.459, 15.745], [6.618, 4.334, 15.331], [7.048, 7.888, 14.246], [6.136, 8.205, 18.41], [7.136, 5.053, 13.614]]}, "structure_after_r2SCAN": {"cell_angstrom": [10.5, 10.5, 30.0], "elements": "O O Si O O Si O Si Si O O O Si O O O O O O O O O O Si O O O O O Si Si O Si Si O O O O Si O O O O Si Si O Si Si Si O O Si Si O Si O O O Si O O O Si O Si O O Si O O O Si O O Hf O O O Hf O Hf O O O O O O Hf O O Hf O O O O O Hf O Hf O Hf O Hf O Hf Hf O Hf Hf Hf O Hf O O Hf O O Hf O Hf O Hf O O O O O O O O Hf Hf O Hf O O O O Hf O Hf O O O O O O Bi O O O O O Zr O O Bi Bi Zr Zr O Bi Zr O O O", "tags": "1011100100000111101111000110011001011110001000101000001011010010000110101212212112111221121111211222112222122221212121221122122111121112222112121111111111111111111111", "positions_angstrom": [[6.566, 7.0, 11.384], [4.267, 9.809, 8.998], [2.266, 1.415, 11.967], [5.713, 6.244, 15.597], [0.664, 1.782, 12.133], [1.011, 0.326, 6.951], [6.202, 9.382, 7.078], [10.137, 3.067, 12.28], [4.406, 6.244, 7.42], [1.91, 1.123, 5.85], [3.037, 5.492, 7.81], [6.726, 3.792, 5.39], [10.164, 8.204, 6.838], [1.13, 6.461, 10.163], [1.926, 4.406, 14.161], [2.727, 0.065, 12.802], [8.62, 2.808, 11.81], [7.624, 4.59, 7.808], [2.694, 9.052, 10.747], [7.062, 0.288, 13.388], [-0.123, 6.126, 14.592], [2.594, 1.093, 10.395], [8.337, 10.475, 8.068], [10.288, 6.881, 9.38], [7.386, 8.302, 9.117], [1.881, 3.97, 9.54], [7.685, 9.333, 11.424], [5.408, 3.419, 7.672], [9.9, 5.67, 8.374], [3.614, 9.297, 12.109], [6.562, 10.49, 11.882], [10.489, 1.35, 7.656], [3.357, 1.663, 6.376], [1.51, 4.997, 10.725], [8.288, 2.269, 6.737], [0.246, 4.341, 11.493], [2.751, 5.154, 11.74], [0.37, 4.106, 16.213], [7.674, 7.877, 10.629], [9.252, 4.658, 5.886], [2.946, 2.609, 7.657], [0.332, 9.541, 6.225], [5.05, 9.975, 11.711], [2.288, 4.052, 7.986], [7.985, 3.82, 6.418], [8.599, 2.178, 9.372], [7.61, 2.544, 10.58], [4.647, 9.438, 7.457], [2.794, 10.194, 9.562], [0.233, 6.815, 6.203], [1.908, 10.267, 8.175], [6.268, 4.406, 8.661], [8.918, 1.454, 7.975], [4.84, 5.424, 6.054], [0.377, 4.612, 14.643], [10.433, 8.205, 8.452], [2.41, 2.861, 18.539], [6.63, 3.776, 10.109], [7.622, 9.087, 7.732], [9.153, 7.175, 10.535], [4.16, 0.255, 6.604], [5.475, 5.844, 8.628], [9.361, 4.654, 19.565], [4.175, 7.852, 7.21], [10.364, 5.351, 6.842], [8.543, 8.26, 6.679], [1.026, 4.237, 6.985], [3.108, 4.254, 13.047], [4.47, 4.79, 13.667], [4.233, 2.712, 5.46], [6.665, 1.295, 10.933], [5.255, 3.833, 6.075], [4.955, 2.834, 18.883], [6.279, 0.91, 24.384], [1.026, 2.606, 20.286], [6.282, 4.409, 24.394], [1.028, 0.908, 24.384], [-0.062, 8.094, 20.813], [2.324, 9.65, 24.015], [5.113, 5.912, 18.787], [6.433, 6.3, 20.31], [9.05, 2.658, 22.624], [5.437, 9.67, 15.921], [3.199, 0.69, 17.018], [5.075, 0.898, 20.742], [8.721, 7.91, 24.436], [6.328, 6.156, 22.432], [6.618, 2.145, 19.921], [7.783, 4.705, 19.84], [6.324, 9.66, 22.426], [9.108, 9.602, 20.093], [-0.161, 0.822, 20.771], [7.583, 0.46, 20.482], [5.069, 7.812, 20.752], [6.328, 2.666, 22.43], [10.096, 5.972, 19.004], [1.211, 6.174, 20.298], [1.076, 6.154, 22.432], [2.326, 2.654, 24.018], [6.28, 7.911, 24.385], [6.048, 9.537, 20.004], [5.178, 4.586, 20.861], [7.576, 9.656, 24.01], [3.796, 9.652, 22.624], [-0.338, 0.908, 22.91], [7.577, 2.656, 24.014], [3.957, 8.05, 13.058], [7.576, 6.156, 24.017], [2.325, 6.151, 24.019], [-0.339, 7.906, 22.911], [3.47, 7.904, 24.442], [3.816, 1.096, 18.92], [3.474, 4.402, 24.444], [-0.234, 4.419, 20.899], [4.91, 7.904, 22.914], [8.402, 7.11, 16.83], [3.799, 6.154, 22.631], [9.8, 10.258, 16.981], [1.028, 7.903, 24.387], [-0.335, 4.407, 22.914], [5.795, 0.498, 18.462], [1.648, 9.612, 20.364], [8.721, 0.904, 24.435], [9.048, 9.658, 22.619], [5.835, 2.367, 15.702], [3.469, 0.898, 24.437], [1.079, 2.664, 22.431], [7.935, 9.553, 15.893], [8.025, 4.31, 16.137], [2.346, 1.082, 20.364], [6.668, 7.882, 16.38], [4.915, 4.406, 22.918], [2.426, 7.749, 20.365], [3.824, 4.423, 19.389], [0.14, 8.962, 15.793], [3.801, 2.656, 22.631], [1.074, 9.655, 22.428], [8.724, 4.405, 24.438], [4.91, 0.904, 22.912], [7.614, 8.125, 20.317], [3.828, 7.601, 18.725], [1.032, 4.406, 24.392], [8.366, 9.908, 18.303], [9.049, 6.157, 22.628], [8.64, 1.292, 15.964], [2.529, 5.916, 18.708], [3.142, 8.008, 16.942], [-0.041, 6.946, 16.58], [10.025, 3.474, 13.845], [0.411, 1.496, 16.983], [9.974, 3.294, 18.862], [3.102, 2.676, 12.57], [2.236, 4.309, 20.654], [6.662, 0.817, 16.558], [3.592, 9.607, 19.339], [0.4, 9.66, 18.774], [8.505, 9.307, 13.874], [2.11, 2.533, 16.449], [5.753, 6.594, 13.195], [9.134, 2.94, 16.937], [7.601, 2.27, 18.169], [3.377, 9.522, 15.59], [6.332, 4.338, 15.15], [6.954, 7.927, 14.128], [5.825, 8.272, 18.265], [6.976, 5.05, 13.475]]}, "run_times": ["melt and quench of 2 cells with the learned potential PET-MAD, 64 runs (166 atoms): 2,964 to 5,564 s each on 4 vCPUs (AMD EPYC).", "r²SCAN relaxation, 128 runs (166 atoms): 110 to 725 s each on 16 vCPUs (AMD EPYC, Intel Xeon).", "HSE06 single point, 4 runs (166 atoms): 494 to 808 s each on 16 vCPUs (AMD EPYC, Intel Xeon)."]}